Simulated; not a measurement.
{"formula": "Rb3CdNp2O9", "space_group": "P3m1", "property": "orbital make-up of the electronic states", "method": {"name": "r²SCAN+U (U = 1 eV on Np), with Löwdin's projections of the states", "program": "dft", "known_error": "We haven't tested it with a U on an f shell, and without a U another choice of orbitals often changes a share by 10 to 60% of itself, and typically moves a centre by 0.1 eV, or by 0.3 for an early metal's d and 0.7 for a metal's p."}, "notes": ["The DFT code projects the states on free atoms' orbitals, made orthogonal by Löwdin's method, and our own script averages over energy, so counts and shares are approximate.", "A shell's centre is the mean energy of the middle 80% of its filled states, over all its element's atoms, and its marks are the means around their 10% and 90% points. Its count includes its share of the bonds, so a formally empty shell has one too.", "What a shell has below the lowest energy that is counted, as in the 2s bands of N, O and F, is left out, so its count can be short.", "In our tests against measurement (in arXiv:1505.05245 and arXiv:2007.11150), r²SCAN put the d states of Zn and Cd 1.6 to 3.2 eV too high.", "Energies are from the valence-band top, and states are counted down to −12 eV, or −17 for Rb 4p and Cd 4d. A shell may have gaps between its marks, so its centre is a mean and needn't be a level. Weight in a distant band can pull a mark far out, and the centre too.", "The U lowers the filled states of the shell that it acts on and raises the empty ones, so these figures depend on its size.", "In reality the 5f states of Np are much changed by spin–orbit coupling and by correlation, which are left out, so their figures are only a rough guide.", "The shares of the highest filled and the lowest empty state are means over any states that are degenerate with them. Those within 0.3 eV can differ, since a flatter band nearby can outweigh that state.", "The rest of the states lies in shells that aren't named, such as most elements' outer s, or in no orbital, as between the atoms. Most metals' empty p shells aren't projected on, so their neighbours' counts and shares take in part of that weight.", "The d shell of Np is wide enough to take in part of the neighbours' states, so its weight in the filled states can be too high.", "These states are calculated without spin–orbit coupling, which would split Rb 4p.", "The remaining notes are on the crystal's structure and ground state.", "The ground state's moments on neptunium are the spins alone, without the orbital moments that spin–orbit coupling brings. The real moments on neptunium, and their order, may be quite different, or they may vanish.", "With spin–orbit coupling a gap in r²SCAN+U is usually too narrow, so it needn't be nearer the real one than the gap without.", "r²SCAN+U can choose the wrong magnetic order, or give one to a crystal that really has none.", "With a U, an order of the f orbitals can distort a crystal far more than it really does."], "caution": "The crystal's structure or ground state is in some doubt; see the notes after the results.", "values": {"filled_shells": {"Rb 4p": {"electrons_per_atom": 5.9, "centre_eV": -8.76, "lower_mark_eV": -8.9, "upper_mark_eV": -8.3}, "Cd 4d": {"electrons_per_atom": 9.9, "centre_eV": -6.49, "lower_mark_eV": -6.6, "upper_mark_eV": -5.5}, "Np 6d": {"electrons_per_atom": 1.7, "centre_eV": -3.11, "lower_mark_eV": -5.8, "upper_mark_eV": -2.1}, "Np 5f": {"electrons_per_atom": 3.5, "centre_eV": -1.83, "lower_mark_eV": -3.0, "upper_mark_eV": -0.4}, "O 2p": {"electrons_per_atom": 4.7, "centre_eV": -1.99, "lower_mark_eV": -3.7, "upper_mark_eV": -0.5}}, "shares_within_0.3_eV_of_the_valence_band_top_percent": {"O 2p": 81, "Np 5f": 9, "Cd 4d": 2, "the rest": 7}, "shares_within_0.3_eV_of_the_conduction_band_bottom_percent": {"Np 5f": 100}, "shares_of_the_highest_filled_state_percent": {"O 2p": 80, "Np 5f": 9, "Cd 4d": 2, "the rest": 8}, "shares_of_the_lowest_empty_state_percent": {"Np 5f": 100}}, "structure": {"cell": {"a": 6.06, "c": 7.456}, "sites": [["Rb", "1a", 0, 0, 0], ["Rb", "1b", "1/3", "2/3", 0.3416], ["Rb", "1c", "2/3", "1/3", 0.6531], ["Cd", "1a", 0, 0, 0.4939], ["Np", "1b", "1/3", "2/3", 0.8332], ["Np", "1c", "2/3", "1/3", 0.1658], ["O", "3d", 0.1796, 0.8204, 0.6832], ["O", "3d", 0.4961, 0.5039, 0.9942], ["O", "3d", 0.8222, 0.1778, 0.3151]], "relaxed_in": "r²SCAN+U (U = 1 eV on Np)", "starting_structure": "a calculated one from the Alexandria database"}, "ground_state": {"method": "r²SCAN+U", "program": "dft", "energy_above_hull_meV_per_atom": 54, "magnetic_order": "antiferromagnetic"}, "notes_on_the_results": {"notes": ["The highest energy at which Rb 4p holds most of the states is −8.55 eV, and the next band begins 1.80 eV above that.", "The remaining notes are on the crystal's structure and ground state.", "The crystal's structure is within 0.1 Å of space group P-3m1.", "The crystal's relaxation began in space group P-3m1 with 15 atoms in the primitive cell, and didn't keep that symmetry.", "The electrons with a U may settle in several states, and this is the lowest that a search found in this cell.", "The ground state's band edges weren't searched for again with spin–orbit coupling, so its gap with that may be too wide."]}, "run_times": {"this_property": ["r²SCAN+U single point with density of states (30 atoms, 5×5×5 k-mesh, 11×11×11 k-mesh for the density of states, spin-polarised): 25 min on 16 vCPUs (Intel Xeon)."]}}